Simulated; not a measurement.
{"formula": "MnBr2", "space_group": "P-3m1", "property": "relaxed structure and ground state", "method": {"name": "SCAN", "program": "VASP 6.6.1", "in_general": "The crystal is relaxed with density functional theory in VASP, a plane-wave PAW code, using SCAN, a meta-GGA functional, with spin. DFT starts from a learned potential's guess (PET-MAD or PET-OMat) where that lies near the starting structure, and from the starting structure too where the guess goes far. A few collinear magnetic orders are tried wherever a moment survives, and the relaxation keeps the starting symmetry unless such an order lowers it. All this is at 0 K, for perfectly ordered crystals, without zero-point energy, spin–orbit coupling, a Hubbard U or long-range dispersion forces. VASP gives the energies, forces and stresses, and our own optimiser moves the atoms and the cell, with the stress corrected for the finite cutoff."}, "caution": "Some of these results are doubtful; see the notes after them.", "values": {"volume_Å3_per_atom": 27.48, "density_g_per_cm3": 4.33, "formation_energy_eV_per_atom": -1.151, "band_gap_eV": 3.07, "least_direct_gap_eV": 3.11, "magnetic_order": "antiferromagnetic", "net_spin_moment_μB_per_formula_unit": 0.0, "largest_atomic_spin_moment_μB": 4.5}, "structure": {"cell": {"a": 3.849, "c": 6.425}, "sites": [["Mn", "1a", 0, 0, 0], ["Br", "2d", "1/3", "2/3", 0.2346]], "relaxed_in": "SCAN", "starting_structure": "a calculated one from the Materials Project", "before_relaxation": {"space_group": "P-3m1", "cell": {"a": 3.871, "c": 6.483}, "sites": [["Mn", "1a", 0, 0, 0], ["Br", "2d", "1/3", "2/3", 0.2321]]}}, "notes_on_the_results": {"notes": ["Relaxed MnBr₂: space group P-3m1, 3 atoms in the primitive cell, 27.48 Å³ per atom, 4.33 g/cm³", "Neighbours: Mn has 6 Br at 2.69 Å [MnBr₆ octahedron]. Br has 3 Mn at 2.69 Å. The shortest Mn–Mn distance is 3.85 Å.", "The strongest bonds, judged by their lengths, form layers, and the shortest contact between those is Br–Br at 4.07 Å.", "DFT ends in this structure both from the starting structure and from a learned potential's guess.", "Formation energy: −1.151 eV per atom, from antiferromagnetic δ-Mn (space group Im-3m, not its usual form) and solid Br₂ (space group Cmce).", "Magnetism: antiferromagnetic, with no net moment. Spins are opposed in 2/3 of the Mn–Mn pairs at 3.85 Å. The moments within atomic spheres, whose radii are about 0.4 of each atom's shortest bond and so grow with it, are Mn ±4.50 μB.", "This is the lowest state found from six collinear starts. On the structure relaxed from parallel spins, rougher runs with fewer k-points give the states these energies in meV per Mn, by the share of Mn–Mn pairs that are opposed: this order (2/3 at 3.86 Å, all at 6.43 Å and 1/3 at 6.68 Å), −3.8; 2/3 at 3.86 Å, none at 6.43 Å and 1/3 at 6.68 Å, −3.5; 2/3 at 3.86 Å, none at 6.43 Å and 2/3 at 6.68 Å, −2.0; none at 3.86 Å, all at 6.43 Å and none at 6.68 Å, −2.0; parallel, 0. With each relaxed and with the full k-points, this state lies 3.2 meV per Mn below parallel spins. The list leaves out further states, from −1.7 up.", "This order shifts atoms by up to 0.01 Å, which is averaged out in the structure above.", "Band gap (SCAN): 3.07 eV, indirect. The least direct gap is 3.11 eV. That is in the zone of the magnetic cell, which is 4 times as large as the crystal's primitive cell and folds its bands."]}, "run_times": {"this_calculation": ["VASP, SCAN single point, 9 runs (spin-polarised, light settings): from 87 s (3 atoms, 75 k-points) to 5.2 min (6 atoms, 36 k-points) on 4 vCPUs (AMD EPYC), summing to 24 min.", "VASP, SCAN single point, 2 runs (12 atoms, spin-polarised, light settings): 3.0 min (36 k-points) and 4.4 min (48 k-points) on 16 vCPUs.", "The learned potential PET-OMat, finite-difference Hessian to precondition DFT's relaxation, 6 runs: from 7 s (3 atoms) to 13 s (12 atoms) on 4 vCPUs (AMD EPYC), summing to 63 s.", "VASP, SCAN relaxation, 5 runs (spin-polarised): from 2.3 min (3 atoms, 48 k-points, 3 steps) to 13 min (6 atoms, 144 k-points, 3 steps) on 16 vCPUs (AMD EPYC), summing to 36 min.", "VASP, SCAN relaxation (12 atoms, 72 k-points, spin-polarised, 3 steps): 14 min on 32 vCPUs (Intel Xeon).", "VASP, SCAN single point with band energies (12 atoms, 72 k-points, bands at 113 k-points, spin-polarised): 39 min on 16 vCPUs (AMD EPYC).", "Together these used 31 vCPU-hours."]}}